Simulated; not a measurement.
{"formula": "SrMg5Zn3", "space_group": "Cmcm", "property": "relaxed structure and formation energy", "method": {"name": "r²SCAN", "program": "dft", "known_error": "On alloys and other crystals with few anions or none in our tests, it missed measured formation enthalpies by 0.05 eV per atom and volumes by 1.5% on average. Its competing phases and elements may have used any of our builds. Put on one zero, their energies agreed within 0.13 meV per atom in nine of ten, but about one magnetic run in fifty ended in another state."}, "notes": ["A learned potential took the relaxation's first steps, and DFT finished it. No distortion of lower symmetry was looked for, except any that an order of spins or orbitals brings, so the crystal may be unstable against one.", "The hull is built from a list of measured and predicted phases of these elements, in the same method. Most of those were relaxed by a learned potential and then loosely by DFT, which in a few left the potential's cell as it was.", "The states at the Fermi level are averaged over about 0.1 eV.", "A label such as Mg1 counts that element's sites, in the structure's order.", "The formation energy is relative to fcc Sr (ferromagnetic in r²SCAN, unlike the real metal; the moments lower that metal by about 8 meV per Sr atom), hcp Mg and hcp Zn.", "Our list of phases has no other structure of this formula, so none was compared."], "structure": {"cell": {"a": 4.509, "b": 13.91, "c": 13.404}, "sites": [["Sr", "4c", 0, 0.1583, 0.25], ["Mg", "4a", 0, 0, 0], ["Mg", "8f", 0, 0.2011, 0.5561], ["Mg", "8f", 0, 0.431, 0.1435], ["Zn", "4c", 0, 0.8729, 0.25], ["Zn", "8f", 0, 0.3918, 0.5559]], "relaxed_in": "r²SCAN", "before_relaxation": {"source": "a calculated one from the Alexandria database", "space_group": "Cmcm", "cell": {"a": 4.35, "b": 14.417, "c": 13.675}, "sites": [["Sr", "4c", 0, 0.1629, 0.25], ["Mg", "4a", 0, 0, 0], ["Mg", "8f", 0, 0.1987, 0.558], ["Mg", "8f", 0, 0.4382, 0.1439], ["Zn", "4c", 0, 0.8649, 0.25], ["Zn", "8f", 0, 0.3862, 0.5584]]}}, "values": {"formation_energy_eV_per_atom": -0.076, "energy_above_hull_meV_per_atom": 64, "cohesive_energy_eV_per_atom": 1.72, "band_gap_eV": 0.0, "states_at_fermi_level_per_eV_per_atom": 0.38, "unenhanced_sommerfeld_coefficient_mJ_per_K2_per_mol_of_atoms": 0.9, "density_g_per_cm3": 3.2, "volume_Å3_per_atom": 23.35, "magnetic_order": "none", "dimensions_of_bonding": 3, "is_polar": false, "nearest_neighbours_Å": {"Mg–Zn": 2.65, "Sr–Zn": 3.51}, "neighbours": {"Sr": "7 Zn (4 at 3.51, 2 at 3.74 and 1 at 3.97 Å) and 14 Mg at 3.96 to 4.15 Å", "Mg1": "4 Zn at 2.81 Å, 6 Mg (2 at 2.90 and 4 at 3.11 Å) and 2 Sr at 4.01 Å [2 more Zn at 3.79 Å]", "Mg2": "4 Zn (1 at 2.65, 1 at 2.80 and 2 at 3.00 Å), 5 Mg (1 at 2.90, 2 at 3.03 and 2 at 3.14 Å) and 2 Sr at 3.96 Å", "Mg3": "4 Zn (2 at 2.73 and 2 at 2.79 Å), 5 Mg (1 at 2.86, 2 at 3.11 and 2 at 3.14 Å) and 3 Sr (1 at 4.05 and 2 at 4.14 Å)", "Zn1": "6 Mg (4 at 2.79 and 2 at 2.80 Å) and 3 Sr (2 at 3.74 and 1 at 3.97 Å) [2 more Mg at 3.79 Å]", "Zn2": "7 Mg at 2.65 to 3.00 Å, 1 Zn at 3.36 Å and 2 Sr at 3.51 Å"}, "lowest_mixture_of_other_formulas": [{"formula": "SrMg9Zn2", "space_group": "I4_1/amd", "share_of_atoms": 0.644, "formation_energy_eV_per_atom": -0.096, "structure_is_from": "Alexandria"}, {"formula": "SrMgZn5", "space_group": "Pnma", "share_of_atoms": 0.295, "formation_energy_eV_per_atom": -0.232, "structure_is_by_analogy": true}, {"formula": "SrMg2Zn", "space_group": "Cmcm", "share_of_atoms": 0.061, "formation_energy_eV_per_atom": -0.156, "structure_is_from": "Alexandria"}], "energy_above_that_mixture_meV_per_atom": 64}, "notes_on_the_results": {"notes": ["No lower state came from starting with parallel or opposed spins."]}, "run_times": {"relaxation_and_ground_state": ["The learned potential PET-MAD, first guess at the structure, which DFT may not use (18 atoms): 10 s on 4 vCPUs (AMD EPYC).", "r²SCAN single point, 3 runs (18 atoms): from 20 s (80 k-points, light settings) to 1.9 min (24 k-points, spin-polarised) on 4 vCPUs (Intel Xeon), summing to 2.8 min.", "r²SCAN single point, 10 runs: from 10 s (18 atoms, 80 k-points, spin-polarised, light settings) to 48 s (36 atoms, 48 k-points, spin-polarised, light settings) on 16 vCPUs, summing to 3.6 min.", "r²SCAN relaxation, 2 runs (18 atoms): 34 s (96 k-points, 5 steps) and 96 s (216 k-points, 8 steps) on 16 vCPUs (Intel Xeon).", "r²SCAN single point with band energies (18 atoms, 96 k-points, bands at 130 k-points): 17 s on 16 vCPUs (AMD EPYC).", "Together these used 1.8 vCPU-hours."]}}